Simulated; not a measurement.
{"material": "amorphous SiO₂/largely crystalline HfO₂ with an oxide layer of 75% Pb and 25% Sm", "family": "dipole layers between amorphous silica and largely crystalline hafnia", "design": {"dopant": "Pb", "codopant": "Sm", "share": 25}, "added_cations_1e14_per_cm2": {"Pb": 5.44, "Sm": 1.81}, "method": "Learned potentials made this structure. NEP89 quenched the two films, and PET-MAD relaxed them, and then, with every mass set to 25 u, melted the middle of the stack at 5000 K, held it at 3200 K for 4.5 ps, cooled it to 1400 K in 9 ps and then to 100 K, and relaxed it. r²SCAN in our DFT code at 500 eV (PAW, Γ point, dipole correction) then relaxed it for up to 12 steps, towards 0.12 eV/Å. Atoms tagged 0 stayed where the potentials put them, and those tagged 2 moved as one body. The undoped stacks' and crystalline oxides' values were calculated beforehand in our DFT code, with the same PAW files. A threshold shift is the vacuum step of a blank, which is the same stack with a layer of HfO₂, less this stack's. The learned potential is poor for open 4f shells, so it melted Y in place of Sm, and only the DFT relaxation tells the two apart. There Sm is trivalent, with its 4f electrons held in the core, so their levels are left out of the gap.", "check_against_measurements": "This method missed its check: for six elements, differences between mean shifts were 0.32 V off, where 0.25 was allowed and predicting no change gives 0.44. That supports a large change's direction, and not its size. The other quantities are unchecked. No measured shift was compared for Pb. No measured shift was compared for Sm.", "limits": "There is no silicon channel, gate metal or fixed charge, and the layer was put at the interface by hand. The potentials have no explicit long-range electrostatics. PET-MAD's energies favour large dipoles more than r²SCAN's do, so it probably exaggerates differences between layers. The slab's free faces can set its gap. The melt's height is fixed by an assumed volume for each oxide, which the added thickness mostly repeats.", "note": "This is one small glass. Its step scatters from glass to glass by 0.6 to 1.2 V, depending on the layer, so only the mean of many is a prediction. A state's shares are as our DFT code divides it among the atoms, and another division would give other shares.", "caution": "Some of these results are doubtful; see the notes after them.", "zero_of_the_shifts": "The blank only adds HfO₂ to HfO₂, which should shift nothing, yet its vacuum step lies 0.26 ± 0.05 V from that of the stack with no layer, for an unknown cause. So the zero of these shifts is unsure by about that much, and those from the blank were mostly more negative than the measured ones.", "threshold_shift_of_all_cells_V": {"mean": -0.701, "standard_error": 0.072, "cells": 126, "mean_from_the_stack_with_no_layer": -0.436}, "r2SCAN": {"vacuum_step_hafnia_less_silica_eV": 0.492, "slab_gap_eV": 3.749, "highest_filled_state_shares": {"O": 0.82, "Si": 0.0, "Hf": 0.04, "Sm": 0.0, "Pb": 0.14}, "lowest_empty_state_shares": {"O": 0.44, "Si": 0.03, "Hf": 0.04, "Sm": 0.01, "Pb": 0.49}, "threshold_shift_V": -0.946, "largest_force_left_eV_per_angstrom": 0.069, "dopants": {"Pb": {"effective_coordination_number": 3.57, "oxygen_bond_angstrom": 2.352, "share_of_its_oxygens_on_Si": 0.37, "share_of_its_oxygens_on_Hf": 0.79}, "Sm": {"effective_coordination_number": 6.36, "oxygen_bond_angstrom": 2.35, "share_of_its_oxygens_on_Si": 0.08, "share_of_its_oxygens_on_Hf": 0.92}}, "Si_O_Si_bridges": 44, "oxygens_on_one_Si": 8, "O_O_bonds": 0}, "structure_from_the_learned_potentials": {"cell_angstrom": [10.5, 10.5, 30.0], "elements": "O O Si Si Si O O O Si O O Si O O Si O Si O Si Si O O O O O Si O Si O O O O Si O Si Si O O Si O O O O Si O O O O O O Si O O Si O O O O O O Si O Si O Si Si O O O Si Si O O O O O O O Hf O O Hf O Hf O Hf Hf O Hf O Hf Hf O O Hf O O O Hf O O O O O O Hf O O Hf O O Hf O O Hf O Hf O Hf O Hf Hf Hf O Hf O Hf O O O Hf O O O O O O O O O Hf O O Hf O O O O Sm Pb O Pb O Pb Pb Sm O O Pb O Pb", "tags": "11100011100110011011101000011110000000100010011110101111001111101011100022111121112122111221121122212221122111211111211112212211121212112211111211111111111111111", "positions_angstrom": [[5.304, 8.971, 10.681], [9.687, 0.904, 10.661], [0.863, 6.546, 11.122], [5.177, 0.056, 7.064], [10.236, 8.836, 7.449], [8.065, 0.122, 8.763], [3.107, 3.452, 12.532], [1.693, 10.342, 10.749], [6.815, 1.556, 12.515], [1.141, 4.42, 7.843], [4.697, 5.555, 5.883], [1.613, 3.474, 11.881], [7.598, 0.908, 13.796], [2.021, 5.082, 5.478], [1.091, 3.98, 6.277], [1.686, 7.831, 11.679], [4.203, 8.847, 13.734], [6.965, 6.523, 7.026], [9.158, 10.148, 9.874], [4.809, 4.943, 9.708], [1.101, 6.422, 9.523], [5.476, 10.496, 8.626], [8.101, 6.825, 9.419], [4.266, 1.364, 6.664], [8.49, 2.088, 7.034], [3.159, 6.142, 6.009], [2.283, 10.496, 5.693], [5.294, 0.038, 10.223], [1.334, 5.093, 11.672], [1.757, 2.515, 10.507], [5.02, 6.424, 10.357], [9.384, 10.019, 6.654], [2.674, 8.983, 6.207], [4.204, 9.258, 6.784], [2.622, 1.268, 6.677], [8.585, 3.684, 6.69], [8.774, 4.814, 7.87], [2.877, 6.382, 7.596], [2.368, 1.09, 9.913], [6.706, 0.15, 6.457], [2.934, 7.616, 5.325], [1.292, 8.655, 7.038], [1.046, 9.677, 13.427], [8.154, 0.487, 7.185], [1.854, 2.555, 6.098], [8.534, 9.056, 10.916], [3.21, 4.717, 9.517], [5.345, 9.674, 14.56], [5.223, 3.895, 10.885], [9.471, 7.399, 7.257], [4.737, 3.591, 12.431], [7.084, 4.106, 6.099], [7.105, 7.174, 11.777], [1.722, 9.485, 14.956], [6.474, 0.708, 11.149], [4.873, 7.613, 12.894], [10.009, 3.853, 5.844], [5.543, 4.683, 8.247], [3.449, 9.719, 12.572], [9.774, 6.751, 11.455], [8.427, 7.45, 10.868], [5.275, 4.681, 13.493], [1.918, 9.417, 12.066], [2.164, 1.002, 8.236], [5.543, 7.545, 11.407], [2.068, 5.464, 8.659], [7.85, 2.797, 12.268], [3.939, 0.955, 10.342], [5.343, 2.16, 12.922], [8.352, 6.4, 7.889], [6.032, 5.204, 6.773], [10.206, 9.215, 9.03], [9.35, 3.249, 23.031], [1.844, 10.11, 22.412], [4.666, 1.61, 21.138], [9.748, 10.14, 19.102], [6.98, 1.217, 17.793], [2.018, 1.66, 20.906], [3.286, 8.51, 22.86], [7.38, 3.06, 15.546], [7.144, 5.844, 19.489], [6.735, 4.943, 14.84], [9.928, 8.594, 24.675], [5.63, 3.441, 21.512], [1.874, 1.515, 24.337], [3.055, 1.474, 22.674], [5.678, 0.279, 16.399], [3.129, 7.885, 20.897], [8.939, 2.762, 14.266], [4.104, 3.292, 22.826], [8.661, 1.331, 22.826], [0.59, 0.22, 20.665], [4.902, 7.224, 18.735], [6.785, 4.666, 23.571], [5.864, 0.081, 21.782], [2.418, 4.796, 20.804], [9.74, 6.944, 22.789], [7.187, 7.657, 24.602], [5.912, 6.53, 23.65], [10.337, 7.307, 19.951], [9.855, 10.085, 22.535], [1.479, 3.466, 22.537], [1.955, 8.562, 24.49], [6.865, 2.192, 22.379], [0.586, 4.918, 19.052], [0.601, 6.836, 24.25], [1.698, 6.726, 22.552], [0.609, 2.283, 18.89], [5.932, 7.239, 20.53], [5.048, 5.572, 21.676], [1.867, 4.941, 24.56], [7.792, 10.186, 18.925], [10.255, 2.555, 15.707], [7.35, 8.327, 19.392], [9.112, 5.766, 19.217], [6.097, 4.98, 16.78], [8.694, 5.154, 22.791], [2.335, 0.321, 15.571], [0.648, 3.383, 20.586], [0.658, 8.751, 15.917], [0.316, 3.552, 17.37], [2.998, 5.086, 22.851], [0.486, 3.298, 24.231], [1.838, 9.785, 19.293], [8.357, 8.453, 23.197], [9.87, 1.333, 24.518], [3.652, 8.836, 19.034], [8.734, 3.996, 18.019], [7.022, 6.875, 15.209], [7.354, 10.247, 23.194], [1.649, 6.555, 20.296], [9.891, 5.124, 24.572], [9.912, 1.772, 21.177], [5.371, 8.302, 22.413], [7.417, 6.888, 22.084], [7.198, 9.363, 16.742], [3.916, 6.677, 23.912], [4.282, 10.434, 23.098], [5.151, 9.481, 20.208], [5.739, 3.354, 19.42], [6.82, 3.298, 17.694], [2.202, 7.27, 18.439], [7.552, 0.393, 20.682], [0.662, 10.183, 24.124], [2.42, 3.499, 17.238], [4.89, 2.12, 16.568], [9.116, 6.944, 17.48], [8.657, 4.735, 14.16], [6.79, 7.146, 17.451], [9.917, 6.568, 15.18], [9.475, 4.701, 20.982], [2.942, 2.39, 15.234], [4.393, 9.93, 17.523], [2.915, 5.739, 16.781], [7.664, 8.965, 14.409], [0.29, 8.523, 18.057], [2.994, 8.387, 14.731], [0.291, 2.957, 12.664], [9.352, 3.01, 10.632], [0.775, 5.306, 16.267], [3.625, 2.02, 18.761]]}, "structure_after_r2SCAN": {"cell_angstrom": [10.5, 10.5, 30.0], "elements": "O O Si Si Si O O O Si O O Si O O Si O Si O Si Si O O O O O Si O Si O O O O Si O Si Si O O Si O O O O Si O O O O O O Si O O Si O O O O O O Si O Si O Si Si O O O Si Si O O O O O O O Hf O O Hf O Hf O Hf Hf O Hf O Hf Hf O O Hf O O O Hf O O O O O O Hf O O Hf O O Hf O O Hf O Hf O Hf O Hf Hf Hf O Hf O Hf O O O Hf O O O O O O O O O Hf O O Hf O O O O Sm Pb O Pb O Pb Pb Sm O O Pb O Pb", "tags": "11100011100110011011101000011110000000100010011110101111001111101011100022111121112122111221121122212221122111211111211112212211121212112211111211111111111111111", "positions_angstrom": [[5.217, 8.853, 10.579], [9.667, 0.883, 10.672], [0.817, 6.499, 11.102], [5.177, 0.056, 7.064], [10.236, 8.836, 7.449], [8.065, 0.122, 8.763], [3.042, 3.347, 12.444], [1.648, 10.283, 10.646], [6.743, 1.413, 12.437], [1.141, 4.42, 7.843], [4.697, 5.555, 5.883], [1.55, 3.416, 11.811], [7.56, 0.737, 13.668], [2.021, 5.082, 5.478], [1.091, 3.98, 6.277], [1.628, 7.786, 11.649], [4.117, 8.722, 13.6], [6.965, 6.523, 7.026], [9.148, 10.132, 9.878], [4.784, 4.846, 9.684], [1.078, 6.407, 9.506], [5.476, 10.496, 8.626], [8.076, 6.821, 9.405], [4.266, 1.364, 6.664], [8.49, 2.088, 7.034], [3.159, 6.142, 6.009], [2.283, 10.496, 5.693], [5.221, -0.061, 10.204], [1.287, 5.044, 11.639], [1.709, 2.478, 10.43], [5.029, 6.304, 10.318], [9.384, 10.019, 6.654], [2.674, 8.983, 6.207], [4.204, 9.258, 6.784], [2.622, 1.268, 6.677], [8.585, 3.684, 6.69], [8.774, 4.814, 7.87], [2.877, 6.382, 7.596], [2.338, 1.059, 9.891], [6.706, 0.15, 6.457], [2.934, 7.616, 5.325], [1.292, 8.655, 7.038], [1.005, 9.741, 13.288], [8.154, 0.487, 7.185], [1.854, 2.555, 6.098], [8.533, 9.026, 10.904], [3.182, 4.674, 9.497], [5.307, 9.508, 14.368], [5.166, 3.711, 10.774], [9.471, 7.399, 7.257], [4.667, 3.432, 12.32], [7.084, 4.106, 6.099], [7.057, 7.159, 11.741], [1.6, 9.367, 14.812], [6.43, 0.545, 11.1], [4.722, 7.457, 12.769], [10.009, 3.853, 5.844], [5.543, 4.683, 8.247], [3.416, 9.65, 12.45], [9.727, 6.696, 11.434], [8.394, 7.427, 10.86], [5.212, 4.566, 13.309], [1.877, 9.381, 11.968], [2.164, 1.002, 8.236], [5.488, 7.452, 11.346], [2.068, 5.464, 8.659], [7.741, 2.67, 12.158], [3.897, 0.892, 10.333], [5.267, 2.009, 12.835], [8.352, 6.4, 7.889], [6.032, 5.204, 6.773], [10.206, 9.215, 9.03], [9.147, 2.902, 22.766], [1.641, 9.763, 22.147], [4.483, 1.289, 20.876], [9.566, 9.856, 18.904], [6.844, 0.99, 17.619], [1.849, 1.343, 20.631], [3.084, 8.163, 22.596], [7.28, 2.838, 15.364], [6.954, 5.558, 19.21], [6.668, 4.742, 14.647], [9.725, 8.247, 24.411], [5.452, 3.118, 21.31], [1.672, 1.168, 24.072], [2.852, 1.126, 22.409], [5.612, 0.044, 16.199], [2.928, 7.568, 20.632], [8.852, 2.514, 14.145], [3.901, 2.945, 22.562], [8.458, 0.984, 22.561], [0.422, -0.103, 20.418], [4.664, 6.868, 18.545], [6.582, 4.319, 23.306], [5.666, -0.241, 21.548], [2.222, 4.464, 20.539], [9.538, 6.597, 22.525], [6.984, 7.31, 24.337], [5.709, 6.183, 23.386], [10.142, 6.98, 19.715], [9.652, 9.738, 22.271], [1.276, 3.119, 22.272], [1.752, 8.214, 24.226], [6.641, 1.838, 22.188], [0.401, 4.622, 18.806], [0.398, 6.489, 23.986], [1.495, 6.378, 22.287], [0.425, 1.968, 18.647], [5.72, 6.899, 20.3], [4.854, 5.236, 21.434], [1.664, 4.594, 24.295], [7.628, 9.933, 18.731], [10.189, 2.22, 15.515], [7.132, 8.077, 19.17], [8.915, 5.456, 18.95], [5.935, 4.742, 16.525], [8.491, 4.806, 22.527], [2.201, 0.119, 15.594], [0.444, 3.061, 20.343], [0.445, 8.567, 15.579], [0.172, 3.26, 17.166], [2.795, 4.739, 22.587], [0.284, 2.951, 23.966], [1.686, 9.493, 19.034], [8.154, 8.106, 22.932], [9.667, 0.986, 24.254], [3.475, 8.528, 18.781], [8.576, 3.696, 17.773], [6.962, 6.672, 14.908], [7.151, 9.9, 22.93], [1.452, 6.227, 20.037], [9.688, 4.777, 24.307], [9.748, 1.437, 20.93], [5.168, 7.954, 22.149], [7.217, 6.538, 21.822], [7.222, 9.197, 16.494], [3.713, 6.33, 23.647], [4.079, 10.087, 22.834], [4.931, 9.192, 19.969], [5.557, 3.069, 19.209], [6.632, 3.059, 17.488], [2.018, 6.955, 18.175], [7.384, 0.121, 20.482], [0.459, 9.836, 23.86], [2.295, 3.219, 17.086], [4.789, 1.861, 16.361], [8.937, 6.598, 17.199], [8.604, 4.497, 14.006], [6.559, 6.955, 17.193], [9.854, 6.25, 14.887], [9.25, 4.355, 20.707], [2.828, 2.153, 15.104], [4.415, 9.511, 17.267], [2.806, 5.427, 16.562], [7.758, 8.776, 14.282], [0.085, 8.231, 17.762], [2.875, 8.285, 14.559], [0.218, 2.884, 12.555], [9.287, 2.984, 10.596], [0.673, 4.978, 15.996], [3.465, 1.682, 18.613]]}, "notes_on_the_results": {"known_limit": "Where our DFT code holds a lanthanide's 4f shell in the core, it uses pslibrary's PAW files with an added f projector. That projector was set by agreement with VASP, so a repeat in VASP isn't wholly independent. "}, "run_times": ["melt and quench of 2 cells with the learned potential PET-MAD, 64 runs (161 atoms): 2,015 to 6,331 s each on 4 vCPUs (AMD EPYC, Intel Xeon).", "r²SCAN relaxation in our DFT code, 127 runs (161 atoms): 126 to 974 s each on 16 vCPUs (AMD EPYC, Intel Xeon).", "HSE06 single point in our DFT code, 4 runs (161 atoms): 677 to 1,255 s each on 16 vCPUs (AMD EPYC, Intel Xeon)."]}